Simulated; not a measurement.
{"formula": "Sr2RuO4", "space_group": "I4/mmm", "property": "phonon-limited electrical resistivity", "method": {"name": "An attempt at harmonic phonons and their coupling to the electrons by linear response in r²SCAN, without spin–orbit coupling, and then at the Boltzmann equation, whose result our own script scales to the converged plasma energy", "program": "dft", "known_error": "In our tests it gave 0.35 to 1.6 times the measured resistivities of 37 compounds, and typically 0.85 times."}, "notes": ["The remaining notes are on the crystal's structure and ground state.", "Without a U, r²SCAN can turn an insulating oxide or halide with moments into a metal.", "r²SCAN can give a metal moments that are too large, or that the real one lacks, and can choose the wrong order."], "caution": "Some of these results are doubtful; see the notes after them.", "values": {"resistivity_300K_microohm_cm": null}, "structure": {"cell": {"a": 3.89, "c": 12.692}, "sites": [["Sr", "4e", 0, 0, 0.3538], ["Ru", "2a", 0, 0, 0], ["O", "4c", 0, 0.5, 0], ["O", "4e", 0, 0, 0.1618]], "relaxed_in": "r²SCAN", "starting_structure": "a measured one from the Crystallography Open Database"}, "ground_state": {"method": "r²SCAN", "program": "dft", "energy_above_hull_meV_per_atom": 0, "magnetic_order": "ferromagnetic", "kind_of_order_is_decided_in_this_method": false}, "notes_on_the_results": {"notes": ["No value is given. The ground state has moments, which a run in PBEsol didn't keep, and this calculation is of the crystal without them.", "The run's numbers follow all the same. They may be far off.", "The DFT code relaxed the crystal again in r²SCAN, where its volume is 1.2% smaller and its cell's proportions change by 2%. Linear response gave its harmonic phonons and their coupling to the electrons, on a mesh that stands for a supercell 13 Å wide. The electrons' smearing of 0.4 eV, with which the phonons were calculated, can hide a weak charge-density wave. For the sums over the Fermi surface, the phonons and their coupling were interpolated onto a much denser mesh.", "By the Boltzmann equation, phonons give a perfect crystal 19.5 μΩ cm at 300 K, as the inverse of its mean conductivity. It is 13.0 in the plane of a and b, and 4395 along c.", "Carriers, in r²SCAN: a plasma energy of 3.62 eV, 0.49 states per eV per atom at the Fermi level, and a root mean square speed of 0.37 × 10⁶ m/s. The plasma energy is a root mean square over directions. It is 4.43 in the plane of a and b, and 0.196 along c.", "Scattering: λ = 0.21, and λ_tr = 0.27 with each collision counted by how much it turns the current. Half of λ_tr comes from phonons under 27.1 meV. The lifetime, by Drude's formula, is 19.2 fs.", "In μΩ cm, the resistivity is 1207 λ_tr over the square of the plasma energy in eV, times 0.85 for how fully 300 K excites the phonons, and times 0.93 for the rest: the current favours the states that scatter least, and the bands change within kT of the Fermi level. With only the temperature and the phonons' excitation changed, as in Ziman's formula, it rises by 0.420% per K at 300 K, and falls to 2.2 μΩ cm at 77 K, where that formula errs high. Half of the resistivity at 77 K comes from phonons under 13.6 meV.", "The mean free path, weighted by the current, is 8.51 nm. A square wire 8 nm wide along a, the best of three directions at right angles, would have 17.0 μΩ cm, if its walls scatter every electron diffusely. Wires in other directions may differ: in our two tests on cubic metals, they gave up to 7% more in NiAl, and about twice as much in ReO₃.", "By Drude's formula, the resistivity is scaled from the plasma energy on the Fermi surface's mesh to the converged one. The mean free path isn't scaled, and its change with the mesh isn't given. With an eighth of the points on the mesh for the Fermi surface, the resistivity comes out within 1%, and changes by up to 3% along single directions, and the wire's differs by 2%. The full mesh's density of states is within 3% of the converged one. There were 2 runs, in which the phonons' mesh, the k-points and the Fermi surface's mesh stood for supercells of the following widths. At 12, 35 and 85 Å, the softest phonons depended much on their interpolation, and λ was 0.21. The run at 13, 38 and 102 Å gave this result. The phonons were calculated directly at none of the wavevectors that would double the primitive cell, so an instability there could be missed.", "The remaining notes are on the crystal's structure and ground state.", "The magnetic order is undecided, since the lowest states are too close to rank with confidence.", "The Ru ions lie on a symmetry axis and, by a rough count from the net moment, may have their d level partly filled, and no run started from a Jahn–Teller distortion that alternates from ion to ion. So r²SCAN could have missed a gap that needs such a distortion, or an order of the orbitals or charges.", "The ground state leaves out spin–orbit coupling, which is strong on Ru, and can change or remove the moments, and with them the order and any gap."]}, "run_times": {"this_property": ["r²SCAN single point, 2 runs (7 atoms): 3 s (100 k-points) and 9 s (972 k-points) on 4 vCPUs (AMD EPYC).", "r²SCAN relaxation (7 atoms, 400 k-points, 7 steps): 19 s on 4 vCPUs (Intel Xeon).", "r²SCAN DFPT electron–phonon coupling with its ground state, Boltzmann resistivity and Eliashberg equations, 2 runs (7 atoms): 52 min (9×9×9 k-mesh, 3×3×3 q-mesh, 22×22×22 fine k- and q-mesh) and 65 min (675 k-points, 25-point q-mesh, 12,800-point fine k- and q-mesh) on 60 vCPUs (Intel Xeon).", "Together these used 117 vCPU-hours."]}}